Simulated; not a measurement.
{"material": "amorphous Al₀.₇Ca₀.₃O₁.₃₅ on 3C-SiC", "family": "amorphous insulators on silicon, germanium and other cubic channels", "design": {"channel": "3C-SiC", "host": "Al", "guest": "Ca", "share": 0.3, "nitrogen": 0}, "what": "one periodic stack of amorphous Al₀.₇Ca₀.₃O₁.₃₅ and 3C-SiC(001), with two interfaces", "formula": "Al28Ca12C60O74Si70", "method": "A stack is periodic, with two abrupt interfaces on 3C-SiC(001), and has no native oxide, interlayer, hydrogen or fixed charge. Both of the channel's faces end in Si. The insulator has just enough extra anions to take the electrons of the faces' cut bonds. The insulator was melted and quenched between the faces by the learned potential PET-MAD, with every mass set to 25 u, under restraints that keep the channel whole, its back bonds free of anions, the anions apart and the film unpolarised. Then r²SCAN relaxed it for up to about eight steps at one k-point, with the channel's inner planes held, and lined up the two sides by the potentials at their atoms. The insulator's edges are medians over 6 cells of the glass alone, which PET-MAD quenched and r²SCAN relaxed. They are from PBE0 with 1/ε∞ of exact exchange, in one snapshot of PET-MAD's zero-point and 300 K vibrations. The channel's edges are HSE06's at r²SCAN's lattice, with the valence edge raised as spin–orbit coupling raises r²SCAN's. The code is our DFT code, but for the channel's lattice and spin–orbit shift and the glass's ε∞, which are VASP's.", "check_against_measurements": {"summary": "This method failed its check, against internal photoemission from one group on 12 channels and photoemission from seven groups on silicon. Between channels, a change in the insulator's conduction edge over the channel's valence edge was 0.68 eV off (root mean square), where 0.5 was allowed and predicting no change gives 0.70. A change of insulator was 0.69 eV off for electrons, against 0.64, and 0.87 for holes, against 0.92. Without silica, both were about twice as far off as predicting no change. Against internal photoemission, the conduction edges of insulators other than silica lay 0.5 eV too low on silicon, on average, and 0.5 eV too high on germanium. Barriers for holes were 0.7 eV too high on average, and Al₂O₃'s and HfO₂'s on silicon 0.9 to 2.3 eV too high. Nine of the alloy channels weren't compared, SiGe among them. The channel's gap, which the barrier for electrons subtracts, is unchecked, as are the density, the permittivity and the bonds.", "properties": {}}, "caveats": ["The potential feels no long-range field, and it sets where the ions near the interface end up, and so the interface's dipole. Melting eight pairs again in r²SCAN moved their mean barriers by up to 0.7 eV, and the standard errors leave that out.", "A stack has a gap if r²SCAN gives it over 0.3 eV at its one k-point. The others are averaged in, and the mean is unsound if they are the majority.", "By our own rule, a cell is partly crystallised if its cations' strongest Bragg peak is over half a perfect crystal's. Glassy ones have 0.15 to 0.4 of it, and some lie between.", "The hybrid's gaps of these glasses can miss those of real films by about 2 eV either way. Silica's is 9.9 eV against a measured 8.9 (Afanas'ev and Stesmans, 2000)."], "this_stack": {"electron_barrier_ev": 2.703, "hole_barrier_ev": 1.951, "r2scan_gap_at_one_k_point_ev": 2.431}, "mean_of_all_stacks": {"electron_barrier_ev": 2.824, "hole_barrier_ev": 1.827, "percent_with_a_gap": 100.0}, "partly_crystallised": false, "strongest_bragg_peak_of_the_cations": 0.189, "mean_atom_of_the_channel_faces": {"bonds_to_insulator_anions": 2.05, "bonds_to_insulator_cations": 0.0, "bonds_along_the_face": 0.0, "share_with_under_four_bonds": 0.0}, "largest_force_left_ev_angstrom": 0.047, "quench_ps": 13.8, "structure_from_learned_potential": {"lattice_angstrom": [[8.708, 4.354, 0.0], [-4.354, 8.708, 0.0], [0.0, 0.0, 30.841]], "sites_fractional": [["Si", 0.0219, 0.0206, 0.4268], ["Si", 0.3116, 0.1045, 0.4203], ["Si", 0.1697, 0.3891, 0.4263], ["Si", 0.5286, 0.5203, 0.4272], ["Si", 0.3854, 0.7961, 0.4196], ["Si", 0.6748, 0.8851, 0.4247], ["Si", 0.5984, 0.2002, 0.4222], ["Si", 0.8823, 0.2953, 0.4185], ["Si", 0.8162, 0.6061, 0.4189], ["Si", 0.0994, 0.7019, 0.4214], ["C", 0.2481, 0.2548, 0.389], ["C", 0.3495, 0.9511, 0.3863], ["C", 0.4513, 0.6478, 0.3878], ["C", 0.5475, 0.357, 0.3912], ["C", 0.6493, 0.0457, 0.39], ["C", 0.7485, 0.7524, 0.3868], ["C", 0.8494, 0.4509, 0.3855], ["C", 0.9506, 0.1494, 0.3867], ["C", 0.0477, 0.8577, 0.3905], ["C", 0.1488, 0.5457, 0.3897], ["Si", 0.0999, 0.2006, 0.352], ["Si", 0.1976, 0.9018, 0.3525], ["Si", 0.3003, 0.5955, 0.3534], ["Si", 0.3987, 0.3056, 0.354], ["Si", 0.5007, 0.9991, 0.3522], ["Si", 0.5996, 0.6997, 0.3517], ["Si", 0.6975, 0.4014, 0.3523], ["Si", 0.8001, 0.096, 0.3531], ["Si", 0.8997, 0.8051, 0.3533], ["Si", 0.0009, 0.4991, 0.3518], ["C", 0.15, 0.05, 0.3177], ["C", 0.45, 0.15, 0.3177], ["C", 0.35, 0.45, 0.3177], ["C", 0.65, 0.55, 0.3177], ["C", 0.55, 0.85, 0.3177], ["C", 0.85, 0.95, 0.3177], ["C", 0.75, 0.25, 0.3177], ["C", 0.05, 0.35, 0.3177], ["C", 0.95, 0.65, 0.3177], ["C", 0.25, 0.75, 0.3177], ["Si", 0.0, 0.0, 0.2824], ["Si", 0.3, 0.1, 0.2824], ["Si", 0.2, 0.4, 0.2824], ["Si", 0.5, 0.5, 0.2824], ["Si", 0.4, 0.8, 0.2824], ["Si", 0.7, 0.9, 0.2824], ["Si", 0.6, 0.2, 0.2824], ["Si", 0.9, 0.3, 0.2824], ["Si", 0.8, 0.6, 0.2824], ["Si", 0.1, 0.7, 0.2824], ["C", 0.25, 0.25, 0.2471], ["C", 0.35, 0.95, 0.2471], ["C", 0.45, 0.65, 0.2471], ["C", 0.55, 0.35, 0.2471], ["C", 0.65, 0.05, 0.2471], ["C", 0.75, 0.75, 0.2471], ["C", 0.85, 0.45, 0.2471], ["C", 0.95, 0.15, 0.2471], ["C", 0.05, 0.85, 0.2471], ["C", 0.15, 0.55, 0.2471], ["Si", 0.1, 0.2, 0.2118], ["Si", 0.2, 0.9, 0.2118], ["Si", 0.3, 0.6, 0.2118], ["Si", 0.4, 0.3, 0.2118], ["Si", 0.5, 1.0, 0.2118], ["Si", 0.6, 0.7, 0.2118], ["Si", 0.7, 0.4, 0.2118], ["Si", 0.8, 0.1, 0.2118], ["Si", 0.9, 0.8, 0.2118], ["Si", 1.0, 0.5, 0.2118], ["C", 0.15, 0.05, 0.1765], ["C", 0.45, 0.15, 0.1765], ["C", 0.35, 0.45, 0.1765], ["C", 0.65, 0.55, 0.1765], ["C", 0.55, 0.85, 0.1765], ["C", 0.85, 0.95, 0.1765], ["C", 0.75, 0.25, 0.1765], ["C", 0.05, 0.35, 0.1765], ["C", 0.95, 0.65, 0.1765], ["C", 0.25, 0.75, 0.1765], ["Si", 0.0, 0.0, 0.1412], ["Si", 0.3, 0.1, 0.1412], ["Si", 0.2, 0.4, 0.1412], ["Si", 0.5, 0.5, 0.1412], ["Si", 0.4, 0.8, 0.1412], ["Si", 0.7, 0.9, 0.1412], ["Si", 0.6, 0.2, 0.1412], ["Si", 0.9, 0.3, 0.1412], ["Si", 0.8, 0.6, 0.1412], ["Si", 0.1, 0.7, 0.1412], ["C", 0.25, 0.25, 0.1059], ["C", 0.35, 0.95, 0.1059], ["C", 0.45, 0.65, 0.1059], ["C", 0.55, 0.35, 0.1059], ["C", 0.65, 0.05, 0.1059], ["C", 0.75, 0.75, 0.1059], ["C", 0.85, 0.45, 0.1059], ["C", 0.95, 0.15, 0.1059], ["C", 0.05, 0.85, 0.1059], ["C", 0.15, 0.55, 0.1059], ["Si", 0.096, 0.2007, 0.0685], ["Si", 0.2014, 0.8992, 0.0707], ["Si", 0.3035, 0.5951, 0.0683], ["Si", 0.3971, 0.3017, 0.0704], ["Si", 0.5003, 0.9986, 0.0729], ["Si", 0.5948, 0.6987, 0.0699], ["Si", 0.6964, 0.4028, 0.0707], ["Si", 0.805, 0.1018, 0.0704], ["Si", 0.9014, 0.8025, 0.0712], ["Si", 0.0001, 0.4971, 0.0698], ["C", 0.1494, 0.0482, 0.034], ["C", 0.4512, 0.1461, 0.0387], ["C", 0.3426, 0.4415, 0.0316], ["C", 0.6391, 0.5504, 0.0317], ["C", 0.5498, 0.8538, 0.0367], ["C", 0.8588, 0.9545, 0.0331], ["C", 0.7497, 0.2524, 0.0367], ["C", 0.0423, 0.3462, 0.0296], ["C", 0.9487, 0.6517, 0.0372], ["C", 0.2579, 0.7518, 0.0338], ["Si", 0.0184, 0.979, 0.9946], ["Si", 0.3036, 0.1045, 0.0036], ["Si", 0.1782, 0.3883, 0.9858], ["Si", 0.4921, 0.4631, 0.9948], ["Si", 0.4033, 0.8257, 0.9978], ["Si", 0.7007, 0.9019, 0.004], ["Si", 0.6046, 0.1821, 0.006], ["Si", 0.8768, 0.3273, 0.9975], ["Si", 0.7944, 0.6159, 0.0022], ["Si", 0.1039, 0.6927, 0.0041], ["Ca", 0.4425, 0.2864, 0.9055], ["Ca", 0.8804, 0.861, 0.9058], ["O", 0.4542, 0.1483, 0.4488], ["O", 0.9564, 0.6502, 0.4463], ["Al", 0.4286, 0.5364, 0.8256], ["O", 0.4541, 0.8349, 0.6572], ["O", 0.6561, 0.5773, 0.5737], ["O", 0.2089, 0.2201, 0.7881], ["Al", 0.149, 0.0539, 0.5747], ["Al", 0.3251, 0.5049, 0.5086], ["Al", 0.1817, 0.3364, 0.8323], ["O", 0.2439, 0.1568, 0.5415], ["Ca", 0.4518, 0.0542, 0.5356], ["Al", 0.2965, 0.753, 0.6621], ["Al", 0.0687, 0.9803, 0.6608], ["O", 0.8836, 0.1926, 0.8747], ["O", 0.7723, 0.5162, 0.8237], ["O", 0.5216, 0.842, 0.4466], ["Ca", 0.9061, 0.7748, 0.7012], ["O", 0.9649, 0.8584, 0.6328], ["O", 0.5322, 0.4803, 0.6458], ["O", 0.938, 0.7165, 0.7746], ["O", 0.8428, 0.4801, 0.9757], ["O", 0.2746, 0.3948, 0.6417], ["Al", 0.7405, 0.1986, 0.5722], ["O", 0.0857, 0.4053, 0.5896], ["O", 0.6281, 0.1368, 0.8822], ["O", 0.3264, 0.6241, 0.7021], ["O", 0.0206, 0.0486, 0.9464], ["O", 0.2382, 0.3966, 0.4734], ["O", 0.9786, 0.0375, 0.5522], ["O", 0.0286, 0.0072, 0.7903], ["Al", 0.4221, 0.6461, 0.9155], ["O", 0.0157, 0.3412, 0.4471], ["O", 0.1493, 0.1848, 0.8677], ["O", 0.174, 0.8618, 0.6885], ["O", 0.691, 0.0875, 0.5292], ["O", 0.4275, 0.4957, 0.9469], ["O", 0.2154, 0.6145, 0.5375], ["Al", 0.5466, 0.4458, 0.5887], ["O", 0.3918, 0.4402, 0.5585], ["Ca", 0.8836, 0.5285, 0.5856], ["Al", 0.9258, 0.5466, 0.7944], ["Al", 0.7018, 0.3899, 0.7888], ["O", 0.0501, 0.8215, 0.9743], ["O", 0.1462, 0.5615, 0.9744], ["O", 0.7421, 0.2532, 0.4457], ["Ca", 0.3041, 0.8193, 0.7549], ["O", 0.9347, 0.0481, 0.4695], ["O", 0.2447, 0.7478, 0.4463], ["Ca", 0.6255, 0.7187, 0.516], ["Ca", 0.0434, 0.2646, 0.5211], ["O", 0.5285, 0.4327, 0.7901], ["O", 0.315, 0.6664, 0.8091], ["Al", 0.2334, 0.7774, 0.8478], ["O", 0.4388, 0.8217, 0.5394], ["O", 0.7108, 0.8926, 0.6862], ["O", 0.2632, 0.6933, 0.8965], ["Al", 0.167, 0.071, 0.821], ["Ca", 0.6362, 0.6982, 0.6398], ["Al", 0.5352, 0.9503, 0.6918], ["Al", 0.9465, 0.8592, 0.811], ["O", 0.3314, 0.4072, 0.8528], ["O", 0.4534, 0.9796, 0.7404], ["O", 0.4573, 0.5439, 0.4737], ["O", 0.0947, 0.3555, 0.9364], ["O", 0.8546, 0.2375, 0.9537], ["O", 0.5806, 0.106, 0.6684], ["O", 0.1767, 0.0578, 0.4472], ["Al", 0.8831, 0.9359, 0.5905], ["O", 0.5593, 0.3109, 0.9755], ["O", 0.8365, 0.5763, 0.6635], ["O", 0.7274, 0.2107, 0.794], ["O", 0.8486, 0.4368, 0.751], ["O", 0.756, 0.8701, 0.4691], ["O", 0.7941, 0.0771, 0.6132], ["Al", 0.8624, 0.4229, 0.6917], ["O", 0.8035, 0.9333, 0.8371], ["O", 0.8045, 0.8357, 0.5512], ["O", 0.2816, 0.9375, 0.826], ["O", 0.531, 0.6192, 0.8689], ["Al", 0.0262, 0.2002, 0.9132], ["O", 0.7545, 0.7641, 0.9761], ["Al", 0.2927, 0.7613, 0.5649], ["O", 0.3471, 0.9701, 0.9754], ["Al", 0.7448, 0.251, 0.9081], ["O", 0.6506, 0.043, 0.9773], ["O", 0.4729, 0.7513, 0.9576], ["O", 0.0238, 0.345, 0.6858], ["Al", 0.768, 0.0752, 0.6703], ["O", 0.9371, 0.0485, 0.6952], ["Al", 0.7531, 0.1055, 0.8406], ["Ca", 0.0568, 0.5676, 0.8998], ["O", 0.8394, 0.6467, 0.8982], ["O", 0.1218, 0.1261, 0.6291], ["Al", 0.578, 0.2861, 0.6619], ["O", 0.0537, 0.4595, 0.824], ["O", 0.7545, 0.2821, 0.6798], ["O", 0.6836, 0.5628, 0.4478], ["O", 0.2888, 0.6567, 0.6137], ["Al", 0.2451, 0.4943, 0.5918], ["Al", 0.383, 0.4683, 0.6813], ["Al", 0.7059, 0.5565, 0.8759], ["O", 0.5946, 0.2746, 0.599], ["Al", 0.1163, 0.3076, 0.6392], ["O", 0.0506, 0.7935, 0.8534], ["Al", 0.8281, 0.9771, 0.5111], ["Ca", 0.9789, 0.1991, 0.7487], ["O", 0.8458, 0.3283, 0.5543], ["Ca", 0.4444, 0.1982, 0.764], ["O", 0.6613, 0.4006, 0.8984], ["O", 0.4562, 0.3228, 0.705], ["O", 0.2123, 0.8983, 0.5883], ["O", 0.2739, 0.2379, 0.973]]}, "structure_after_r2scan": {"lattice_angstrom": [[8.708, 4.354, 0.0], [-4.354, 8.708, 0.0], [0.0, 0.0, 30.841]], "sites_fractional": [["Si", 0.0226, 0.0192, 0.4275], ["Si", 0.3124, 0.1049, 0.4209], ["Si", 0.1723, 0.3892, 0.4274], ["Si", 0.5294, 0.5179, 0.4275], ["Si", 0.3862, 0.796, 0.4202], ["Si", 0.6747, 0.8836, 0.4254], ["Si", 0.5995, 0.1998, 0.4223], ["Si", 0.8837, 0.2954, 0.4191], ["Si", 0.8173, 0.6058, 0.4189], ["Si", 0.1003, 0.7015, 0.4219], ["C", 0.249, 0.2551, 0.3894], ["C", 0.3494, 0.951, 0.3867], ["C", 0.4517, 0.6472, 0.3885], ["C", 0.5493, 0.3567, 0.391], ["C", 0.65, 0.0447, 0.3902], ["C", 0.749, 0.7521, 0.387], ["C", 0.8504, 0.4505, 0.3858], ["C", 0.9508, 0.1485, 0.3875], ["C", 0.0485, 0.8574, 0.3908], ["C", 0.1496, 0.5455, 0.3901], ["Si", 0.1003, 0.2007, 0.3526], ["Si", 0.1981, 0.9021, 0.3529], ["Si", 0.3008, 0.5955, 0.3538], ["Si", 0.3993, 0.3055, 0.3542], ["Si", 0.5007, 0.9987, 0.3526], ["Si", 0.5999, 0.6996, 0.3521], ["Si", 0.6984, 0.4016, 0.3525], ["Si", 0.8005, 0.0957, 0.3535], ["Si", 0.8999, 0.805, 0.3535], ["Si", 0.0016, 0.4988, 0.3522], ["C", 0.15, 0.05, 0.3177], ["C", 0.45, 0.15, 0.3177], ["C", 0.35, 0.45, 0.3177], ["C", 0.65, 0.55, 0.3177], ["C", 0.55, 0.85, 0.3177], ["C", 0.85, 0.95, 0.3177], ["C", 0.75, 0.25, 0.3177], ["C", 0.05, 0.35, 0.3177], ["C", 0.95, 0.65, 0.3177], ["C", 0.25, 0.75, 0.3177], ["Si", 0.0, 0.0, 0.2824], ["Si", 0.3, 0.1, 0.2824], ["Si", 0.2, 0.4, 0.2824], ["Si", 0.5, 0.5, 0.2824], ["Si", 0.4, 0.8, 0.2824], ["Si", 0.7, 0.9, 0.2824], ["Si", 0.6, 0.2, 0.2824], ["Si", 0.9, 0.3, 0.2824], ["Si", 0.8, 0.6, 0.2824], ["Si", 0.1, 0.7, 0.2824], ["C", 0.25, 0.25, 0.2471], ["C", 0.35, 0.95, 0.2471], ["C", 0.45, 0.65, 0.2471], ["C", 0.55, 0.35, 0.2471], ["C", 0.65, 0.05, 0.2471], ["C", 0.75, 0.75, 0.2471], ["C", 0.85, 0.45, 0.2471], ["C", 0.95, 0.15, 0.2471], ["C", 0.05, 0.85, 0.2471], ["C", 0.15, 0.55, 0.2471], ["Si", 0.1, 0.2, 0.2118], ["Si", 0.2, 0.9, 0.2118], ["Si", 0.3, 0.6, 0.2118], ["Si", 0.4, 0.3, 0.2118], ["Si", 0.5, 1.0, 0.2118], ["Si", 0.6, 0.7, 0.2118], ["Si", 0.7, 0.4, 0.2118], ["Si", 0.8, 0.1, 0.2118], ["Si", 0.9, 0.8, 0.2118], ["Si", 1.0, 0.5, 0.2118], ["C", 0.15, 0.05, 0.1765], ["C", 0.45, 0.15, 0.1765], ["C", 0.35, 0.45, 0.1765], ["C", 0.65, 0.55, 0.1765], ["C", 0.55, 0.85, 0.1765], ["C", 0.85, 0.95, 0.1765], ["C", 0.75, 0.25, 0.1765], ["C", 0.05, 0.35, 0.1765], ["C", 0.95, 0.65, 0.1765], ["C", 0.25, 0.75, 0.1765], ["Si", 0.0, 0.0, 0.1412], ["Si", 0.3, 0.1, 0.1412], ["Si", 0.2, 0.4, 0.1412], ["Si", 0.5, 0.5, 0.1412], ["Si", 0.4, 0.8, 0.1412], ["Si", 0.7, 0.9, 0.1412], ["Si", 0.6, 0.2, 0.1412], ["Si", 0.9, 0.3, 0.1412], ["Si", 0.8, 0.6, 0.1412], ["Si", 0.1, 0.7, 0.1412], ["C", 0.25, 0.25, 0.1059], ["C", 0.35, 0.95, 0.1059], ["C", 0.45, 0.65, 0.1059], ["C", 0.55, 0.35, 0.1059], ["C", 0.65, 0.05, 0.1059], ["C", 0.75, 0.75, 0.1059], ["C", 0.85, 0.45, 0.1059], ["C", 0.95, 0.15, 0.1059], ["C", 0.05, 0.85, 0.1059], ["C", 0.15, 0.55, 0.1059], ["Si", 0.0967, 0.2002, 0.0686], ["Si", 0.202, 0.8985, 0.0706], ["Si", 0.3039, 0.5947, 0.0684], ["Si", 0.3978, 0.3013, 0.0704], ["Si", 0.5005, 0.9982, 0.073], ["Si", 0.5955, 0.6982, 0.07], ["Si", 0.697, 0.4021, 0.0707], ["Si", 0.8053, 0.1011, 0.0705], ["Si", 0.9021, 0.8021, 0.071], ["Si", 0.0003, 0.4965, 0.0698], ["C", 0.1505, 0.0478, 0.0347], ["C", 0.4517, 0.1454, 0.0392], ["C", 0.3439, 0.4418, 0.0319], ["C", 0.6399, 0.5498, 0.0322], ["C", 0.5507, 0.8531, 0.0374], ["C", 0.8598, 0.954, 0.0333], ["C", 0.7505, 0.2513, 0.0375], ["C", 0.043, 0.3451, 0.0304], ["C", 0.9497, 0.6509, 0.0374], ["C", 0.2583, 0.7508, 0.0343], ["Si", 0.0204, 0.9793, 0.9953], ["Si", 0.3049, 0.1024, 0.0042], ["Si", 0.1798, 0.3869, 0.9869], ["Si", 0.4947, 0.4632, 0.9957], ["Si", 0.405, 0.8235, 0.9987], ["Si", 0.7011, 0.9009, 0.0044], ["Si", 0.6054, 0.1815, 0.0069], ["Si", 0.8784, 0.3244, 0.9984], ["Si", 0.7956, 0.6139, 0.0027], ["Si", 0.1048, 0.6917, 0.0045], ["Ca", 0.4545, 0.2843, 0.9071], ["Ca", 0.893, 0.8558, 0.9072], ["O", 0.4555, 0.1499, 0.4482], ["O", 0.9569, 0.65, 0.4469], ["Al", 0.4442, 0.5309, 0.8271], ["O", 0.4804, 0.8221, 0.6614], ["O", 0.6803, 0.5633, 0.5756], ["O", 0.2298, 0.2118, 0.7898], ["Al", 0.174, 0.0563, 0.5771], ["Al", 0.3351, 0.493, 0.5114], ["Al", 0.1989, 0.3305, 0.833], ["O", 0.2647, 0.162, 0.5436], ["Ca", 0.4607, 0.0304, 0.5433], ["Al", 0.3219, 0.7425, 0.6663], ["Al", 0.0946, 0.9737, 0.6635], ["O", 0.895, 0.1892, 0.8752], ["O", 0.7905, 0.5092, 0.8257], ["O", 0.5216, 0.842, 0.4473], ["Ca", 0.9335, 0.7635, 0.7016], ["O", 0.9982, 0.8527, 0.6329], ["O", 0.5558, 0.4741, 0.6482], ["O", 0.9528, 0.7108, 0.776], ["O", 0.8433, 0.4768, 0.9771], ["O", 0.2981, 0.3889, 0.6453], ["Al", 0.7578, 0.1873, 0.5746], ["O", 0.1049, 0.3981, 0.5948], ["O", 0.6398, 0.1312, 0.8831], ["O", 0.3511, 0.614, 0.7059], ["O", 0.0272, 0.0476, 0.9471], ["O", 0.2384, 0.3953, 0.4751], ["O", 0.0069, 0.0325, 0.5548], ["O", 0.0415, 0.004, 0.793], ["Al", 0.4338, 0.6443, 0.9162], ["O", 0.0175, 0.3403, 0.4476], ["O", 0.1627, 0.1806, 0.8689], ["O", 0.2005, 0.8554, 0.6914], ["O", 0.7007, 0.0771, 0.5326], ["O", 0.4338, 0.4946, 0.9474], ["O", 0.23, 0.6056, 0.5414], ["Al", 0.5667, 0.436, 0.5911], ["O", 0.4105, 0.4362, 0.5616], ["Ca", 0.9061, 0.5135, 0.5858], ["Al", 0.9422, 0.5406, 0.7955], ["Al", 0.7181, 0.3848, 0.7903], ["O", 0.0517, 0.8214, 0.9751], ["O", 0.1486, 0.56, 0.9754], ["O", 0.7434, 0.2515, 0.4462], ["Ca", 0.3325, 0.8124, 0.7573], ["O", 0.9395, 0.041, 0.4716], ["O", 0.2452, 0.748, 0.4469], ["Ca", 0.6472, 0.6988, 0.5169], ["Ca", 0.057, 0.2449, 0.5189], ["O", 0.5459, 0.4298, 0.7921], ["O", 0.3295, 0.6595, 0.8109], ["Al", 0.246, 0.7712, 0.8487], ["O", 0.4676, 0.7953, 0.5429], ["O", 0.7387, 0.8805, 0.6875], ["O", 0.2747, 0.6895, 0.8976], ["Al", 0.1828, 0.0651, 0.8226], ["Ca", 0.662, 0.689, 0.6406], ["Al", 0.5643, 0.9382, 0.6951], ["Al", 0.9596, 0.854, 0.8122], ["O", 0.3469, 0.4022, 0.8544], ["O", 0.4866, 0.9688, 0.7443], ["O", 0.4619, 0.5325, 0.4747], ["O", 0.0996, 0.3542, 0.9369], ["O", 0.8597, 0.2337, 0.9549], ["O", 0.6069, 0.0949, 0.6719], ["O", 0.177, 0.0601, 0.4481], ["Al", 0.9116, 0.9277, 0.5907], ["O", 0.5613, 0.311, 0.9769], ["O", 0.8607, 0.567, 0.6649], ["O", 0.7373, 0.2047, 0.7954], ["O", 0.8645, 0.43, 0.7527], ["O", 0.756, 0.8658, 0.4698], ["O", 0.8165, 0.0643, 0.6146], ["Al", 0.8854, 0.4144, 0.6934], ["O", 0.8163, 0.9264, 0.8389], ["O", 0.8287, 0.8286, 0.5516], ["O", 0.2963, 0.9308, 0.8274], ["O", 0.5455, 0.6163, 0.8704], ["Al", 0.0373, 0.1976, 0.9135], ["O", 0.7553, 0.7623, 0.9772], ["Al", 0.3146, 0.7506, 0.5672], ["O", 0.3484, 0.9674, 0.9765], ["Al", 0.7556, 0.246, 0.9085], ["O", 0.6508, 0.0426, 0.9786], ["O", 0.4775, 0.7486, 0.9592], ["O", 0.0483, 0.3373, 0.6902], ["Al", 0.7936, 0.064, 0.6717], ["O", 0.9611, 0.0384, 0.6974], ["Al", 0.765, 0.0984, 0.8415], ["Ca", 0.0701, 0.5636, 0.8999], ["O", 0.8516, 0.6415, 0.9009], ["O", 0.1497, 0.1196, 0.6327], ["Al", 0.6033, 0.2753, 0.6646], ["O", 0.0703, 0.4529, 0.8247], ["O", 0.781, 0.2718, 0.6811], ["O", 0.6852, 0.5619, 0.448], ["O", 0.3007, 0.6536, 0.6172], ["Al", 0.263, 0.4884, 0.5954], ["Al", 0.4095, 0.4594, 0.6846], ["Al", 0.7201, 0.5516, 0.8773], ["O", 0.6154, 0.2651, 0.6026], ["Al", 0.1403, 0.3008, 0.6432], ["O", 0.0634, 0.7872, 0.8545], ["Al", 0.8306, 0.967, 0.5115], ["Ca", 0.9972, 0.1924, 0.7503], ["O", 0.8658, 0.3134, 0.5557], ["Ca", 0.4707, 0.1874, 0.7665], ["O", 0.6722, 0.3962, 0.8996], ["O", 0.4843, 0.3139, 0.7078], ["O", 0.2598, 0.9074, 0.5851], ["O", 0.2755, 0.2369, 0.9744]]}, "definitions": "The barrier for holes is the channel's valence edge less the insulator's, and that for electrons is the insulator's conduction edge less the channel's. By our own rule, the glass's valence edge passes over one filled level for every 20 anions, which in oxides usually puts it 0.2 to 0.7 eV under the highest, and with nitrogen can put it further. Its conduction edge passes over up to as many empty levels that are spread over fewer than ten atoms.", "run_times": ["r²SCAN and HSE06 on the channel's crystal in our DFT code (8 atoms): 9 s on 16 vCPUs (AMD EPYC).", "melt, quench and vibrations of the glass with PET-MAD, 6 runs (120 atoms): 1,281 to 2,503 s each on 4 vCPUs (AMD EPYC, Intel Xeon).", "r²SCAN relaxation of the glass in our DFT code, 6 runs (120 atoms): 113 to 518 s each on 16 vCPUs (AMD EPYC, Intel Xeon).", "levels of the glass in our DFT code, once with HSE06 and twice with dielectric-dependent PBE0, 6 runs (120 atoms): 210 to 281 s each on 16 vCPUs (AMD EPYC).", "melt and quench of the insulator on the channel with PET-MAD, 10 runs (244 atoms): 1,217 to 2,114 s each on 16 vCPUs (AMD EPYC).", "r²SCAN relaxation of the stack in our DFT code, 10 runs (244 atoms): 68 to 233 s each on 16 vCPUs (AMD EPYC, Intel Xeon)."]}